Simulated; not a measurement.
{"formula": "CaPtGe2", "space_group": "Cmcm", "property": "surface energy and work function", "of": {"face": "(1 0 0)", "termination": "CaPtGe2, with CaPtGe2 at 2.22 Å beneath it as cut"}, "method": {"name": "r²SCAN on a slab", "program": "dft", "known_error": "In our r²SCAN tests, work functions were 0.2 eV too low on average and up to 0.7 (37 faces of 16 crystals), and five elements' mean surface energies within 21% of measurement; compounds' are untested."}, "notes": ["The surface stress is rough: in our test on one face of a metal, it went from 0.8 to 1.9 N/m with the mesh and the thickness.", "The cut breaks 19.8 Ca–Ge (3.01 to 3.38 Å), 11.3 Ca–Pt (3.25 to 3.26 Å) and 5.6 Pt–Ge (2.52 Å) bonds per nm², for the two new faces together.", "The slab is bare and stoichiometric. A learned potential (PET-OMat) chose its cut and starting positions, from which r²SCAN relaxed it. A reconstruction may have been missed, and no other thickness was tried.", "The values leave out spin–orbit coupling."], "structure": {"cell": {"a": 4.446, "b": 15.975, "c": 8.866}, "sites": [["Ca", "4a", 0, 0, 0], ["Ca", "4c", 0, 0.2012, 0.25], ["Pt", "8f", 0, 0.3511, 0.4993], ["Ge", "4c", 0, 0.4211, 0.25], ["Ge", "4c", 0, 0.5738, 0.25], ["Ge", "8f", 0, 0.1967, 0.6017]], "relaxed_in": "r²SCAN", "starting_structure": "a calculated one from the Open Quantum Materials Database", "slab": {"atoms": 80, "thickness_A": 11.1, "surface_cell": {"a": 8.87, "b": 15.98, "gamma": 90.0}}}, "values": {"surface_energy_J_per_m2": 1.03, "work_function_eV": 4.03, "tensile_surface_stress_averaged_over_directions_N_per_m": 1.4, "outer_atoms_move_out_from_slab_middle_A": {"Ca": {"least": -0.29, "greatest": 0.09}, "Ge": 0.16, "Pt": -0.18}}, "ground_state": {"method": "r²SCAN", "program": "dft", "energy_above_hull_meV_per_atom": 0, "magnetic_order": "none"}, "run_times": {"this_property": ["The learned potential PET-OMat, first guess at the structure, which DFT may not use (16 atoms): 9 s on 4 vCPUs (AMD EPYC).", "The learned potential PET-OMat, screening and relaxations of candidate slabs, 4 runs (at most 112 atoms): from 43 s (1 face) to 3.8 min (15 faces) on 16 vCPUs, summing to 6.5 min.", "r²SCAN relaxation in a fixed cell, 5 runs (cell with vacuum): from 65 s (32 atoms, 45 k-points, 5 steps) to 3.7 min (64 atoms, 25 k-points, 6 steps) on 16 vCPUs, summing to 11 min.", "r²SCAN single point, 10 runs: from 43 s (16 atoms, 728 k-points) to 3.7 min (64 atoms, 49 k-points, cell with vacuum) on 16 vCPUs, summing to 17 min.", "Together these used 9.0 vCPU-hours.", "These runs were for 5 cuts of its faces together."]}}